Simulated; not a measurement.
{"formula": "FeCr2Te4", "space_group": "C2/m", "property": "plasma frequency and Fermi velocity", "method": {"name": "r²SCAN", "program": "The DFT code and BoltzTraP2 26.3.1", "known_error": "In our tests on 28 metals, its plasma frequencies missed the measured ones by 13% in the median and were mostly too high, most of all in the magnets Fe and FeSn, at 1.7 and 2.6 times the measured."}, "notes": ["BoltzTraP2 interpolated the bands from 952 irreducible k-points. The sums over the Fermi surface are at 300 K, without spin–orbit coupling. The plasma frequency is Drude's, unscreened. All electrons are taken to have one mean free path λ, which isn't calculated. Correlations that make electrons heavier are left out.", "These are the figures of the magnetic order that is given, and can change much with that order.", "The remaining notes are on the crystal's structure and ground state.", "r²SCAN can give a metal moments that are too large, or that the real one lacks, and can choose the wrong order."], "values": {"plasma_frequency_eV": 1.76, "rms_fermi_velocity_1e5_m_per_s": 3.07, "resistivity_times_mean_free_path_1e-16_ohm_m2": 64.4, "lowest_plasma_frequency_eV": 1.57, "highest_plasma_frequency_eV": 1.86, "resistivity_times_mean_free_path_along_best_axis_1e-16_ohm_m2": 51.0, "resistivity_times_mean_free_path_along_worst_axis_1e-16_ohm_m2": 85.2, "spin_polarisation_of_current_percent": 60}, "structure": {"cell": {"a": 13.921, "b": 4.091, "c": 6.973, "beta": 120.54}, "sites": [["Fe", "2a", 0, 0, 0], ["Cr", "4i", 0.2518, 0, 0.2612], ["Te", "4i", 0.1256, 0, 0.4597], ["Te", "4i", 0.3718, 0, 0.0381]], "relaxed_in": "r²SCAN", "starting_structure": "a calculated one from the Materials Cloud three-dimensional crystals database, as copied in the data set Massive Atomic Diversity"}, "ground_state": {"method": "r²SCAN", "program": "dft", "energy_above_hull_meV_per_atom": 52, "magnetic_order": "ferromagnetic"}, "notes_on_the_results": {"notes": ["The plasma frequency is 1.86 eV at 11° from the normal to the bc plane, 1.85 along b and 1.57 at 11° from c, with a root mean square of 1.76.", "The resistivity times λ is 51.0 × 10⁻¹⁶ Ω m² along b, 65.4 at 22° from the normal to the bc plane and 85.2 at 22° from c, with a harmonic mean of 64.4.", "The mean plasma frequency is 1.58 eV for the majority spin and 0.79 eV for the minority spin, which add in squares. In these sums the two spins have 0.09 and 0.22 states per eV and atom, with root-mean-square velocities of 5.09 and 1.63 × 10⁵ m/s. With one relaxation time, the current's spin polarisation is 60%, in favour of the majority spin."]}, "run_times": {"this_property": ["r²SCAN single point with band energies, 6 runs (7 atoms, 576 k-points, spin-polarised): from 32 s (bands at 137 k-points) to 1.9 min (bands at 476 k-points) on 16 vCPUs, summing to 6.8 min.", "BoltzTraP2, band interpolation and Boltzmann transport, 3 runs (7 atoms, 10 bands): from 5 s (137 irreducible k-points) to 8 s (952 irreducible k-points) on 4 vCPUs (Intel Xeon), summing to 18 s.", "Together these used 1.8 vCPU-hours."]}}